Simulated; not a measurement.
{"formula": "LiAcNH", "space_group": "P4/nmm", "property": "refractive index and optical absorption", "method": {"name": "r²SCAN by independent particles, moved to HSE06's gap, without excitons, local fields, phonons or spin–orbit coupling", "program": "dft", "known_error": "In our tests on 54 crystals with direct gaps over 1.2 eV, it missed the refractive index measured below the gap by 3% on average, while Abbe numbers were about a quarter too high, and absorption near the edge was often only half the measured."}, "notes": ["The onsets share the error of HSE06's gap. In our tests on 150 semiconductors to which it gave 1 to 4 eV, HSE06 missed the measured gap by 0.3 eV on average, and was up to about 1 eV too narrow in ionic ones.", "The remaining notes are on the crystal's structure and ground state.", "With spin–orbit coupling a gap in r²SCAN is usually too narrow, so it needn't be nearer the real one than the gap without."], "caution": "Some of these results are doubtful; see the notes after them.", "structure": {"origin_choice": 2, "cell": {"a": 3.859, "c": 7.743}, "sites": [["Li", "2c", 0.25, 0.25, 0.0931], ["Ac", "2c", 0.25, 0.25, 0.6743], ["N", "2c", 0.25, 0.25, 0.3552], ["H", "2a", 0.75, 0.25, 0]], "relaxed_in": "r²SCAN", "starting_structure": "a calculated one from the Alexandria database"}, "values": {"refractive_index_at_long_wavelengths": 2.48, "electronic_permittivity": 6.13, "refractive_index_at_589_nm": 2.69, "refractive_index_at_589_nm_by_polarisation": {"across c": 2.67, "along c": 2.76}, "birefringence_at_long_wavelengths": 0.111, "birefringence_at_589_nm": 0.089, "abbe_number": null, "onset_of_direct_absorption_at_1_per_μm_eV": 1.9, "onset_above_band_gap_eV": 0.56, "onset_of_direct_absorption_at_10_per_μm_eV": 3.28, "direct_absorption_at_589_nm_per_μm": 2.4, "efficiency_of_an_ideal_solar_cell_0.5_μm_thick_by_direct_absorption_percent": 15.3}, "ground_state": {"method": "r²SCAN", "program": "dft", "energy_above_hull_meV_per_atom": 0, "magnetic_order": "none"}, "notes_on_the_results": {"notes": ["Every transition is moved up by 0.53 eV, which makes the least direct gap 1.85 eV, as in HSE06. The band gap in HSE06 is 1.34 eV, and without phonons nothing is absorbed between the two.", "The transition across r²SCAN's least direct gap, at Z, is allowed: its Kane energy 2|p|²/m is 1.10 eV, as a mean over polarisations (1.6 across c and 0.00 along c). That is summed over the 2 transitions within about 0.03 eV of the lowest.", "Some polarisation reaches 1 per μm at 1.87 eV, and at 2.69 eV all of them do, a spread of 0.81 eV. By axis, it is first reached at 1.87 eV across c and 2.69 eV along c.", "Up to 9 eV, the mean ε₂, smoothed by 0.1 eV, has peaks of 8.2 at 5.2 eV and 8.3 at 7.4 eV.", "Light of 589 nm lies above the direct gap, so the index there is the real part of a complex one, which we haven't tested and which can change fast with the wavelength. The mean index doesn't rise from 656 nm to 486, where it is 2.71 and 2.70, so it has no Abbe number.", "Sunlight (AM1.5G) offers 35.1 mA/cm² above the band gap of 1.34 eV, of which a film 500 nm thick on a mirror, with no reflection at its front, absorbs 16.4 by direct transitions. With only the radiative loss of a perfect absorber with that gap, a film's efficiency would be 15.3%. With so indirect a gap a real film also absorbs with a phonon's help, as silicon does, and could be far more efficient.", "Spin–orbit coupling, which is left out, narrows the least direct gap by 0.25 eV, and may move the onsets by as much. The absorption at 589 nm could then be much stronger.", "The remaining notes are on the crystal's structure and ground state.", "At its size, the gap in r²SCAN is typically 20 to 40% too narrow, by our tests, and can be under half the real one."]}, "run_times": {"this_property": ["HSE06 single point with band energies (8 atoms, 128 k-points, bands at 1 k-point): 11 s on 16 vCPUs (Intel Xeon).", "r²SCAN single point with independent-particle optics, 2 runs (8 atoms, 294 k-points): 20 s (1 k-point for the optics, 36 empty bands) and 4.6 min (50 empty bands, k·p interpolation between the k-points) on 4 vCPUs (Intel Xeon).", "Together these used 23 vCPU-minutes."]}}